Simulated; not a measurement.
{"film": "amorphous In–Ga oxide (In:Ga = 2:1)", "defect": "an oxygen vacancy", "method": "Plane-wave PAW DFT in VASP 6.6.1, with the potentials In_d, Ga_d_GW, Zn, O and H, at 450 eV, in a periodic amorphous cell of about 72 metal atoms, made self-consistent at the one k-point (¼, ¼, ¼). Each run begins with a rough one in PBEsol, which in a charged cell gives a BRMIX warning, as it starts from neutral atoms. Every run is a single point at a structure that r²SCAN relaxed in our DFT code, in a cell that a learned potential had quenched. A defect's structure is a minimum from a search about one site. It needn't be the lowest there, nor its charge the stable one. The cell has one defect for about 100 O, and a uniform background cancels any charge. Its O are matched to the perfect film's by the least movement, which also names any vacant site, and a distance from the defect is from the nearest of that site and its H. r²SCAN and LAK are meta-GGAs, and HSE06 is a screened hybrid. A shift is a core electron's binding energy, as XPS sees it, less its element's mean in the perfect cell. An initial-state shift has no hole, and is that of the depth of r²SCAN's 1s level, for the metals too. A shift with the hole comes from the cost in total energy of taking an electron from one atom's O 1s, In 3d, Ga 2p or Zn 2p shell and out of the cell, while the valence electrons relax, without spin, and the atoms and the other core electrons are held. That cost less the 1s level's depth is set against its mean over eight O, or two atoms of that metal, drawn at random from the perfect cell, and the difference is added to the initial-state shift. A defect's cell is aligned with the perfect one on the levels of the half of the atoms that lie furthest from the defect. The atoms described are any hydroxyl's O, the nearest metal to any H on metal and, where electrons are trapped, the nearby metal or pair of metals whose spheres gain most s electrons in r²SCAN. Beside an H, those must also match the metals that hold the electrons in our DFT code. If that leaves no O or no metal, the most changed one is added, which is that within 4 Å whose 1s level the defect moves most, up or down. In, Ga and Zn count as bonded to O within 2.65, 2.35 and 2.5 Å, and to H within 2.45, 2.2 and 2.25, and H to O within 1.3.", "film's_making": "The film is modelled by 8 cubic, periodic and stoichiometric cells of 180 atoms, with no surface and no hydrogen of their own. A learned potential cooled each from a melt, at 10 K/ps from 1,900 to 700 K, at no pressure. r²SCAN relaxed the cells to zero pressure, though a cube keeps a shear stress of about 1 GPa, and aged them: it put a vacancy (neutral, and +2) or a proton at each O, or a hydride beside each metal atom, relaxed, undid that and relaxed again, and kept any form that was over 0.04 eV lower with no O–O or metal–metal bond. A wider search can still find lower ones. A sputtered or ALD film isn't made so, and its structure may differ.", "known_errors": "An initial-state shift can have the wrong sign beside a defect: in our first 450 or so defects, r²SCAN's hole added 0.4 to 1.0 eV at a hydroxyl, and took 0.3 to 1.0 eV from a metal with trapped electrons, 0.2 ± 0.1 from a hydride's metal and 0.1 ± 0.2 from an O beside a vacancy. Beside a charged defect that was alone, with no free carriers, the shifts would be roughly 0.2 eV higher for each positive charge and lower for each negative one, which can be 100% of them, and that isn't added. The few drawn atoms leave the zero of the shifts with a hole unsure by about 0.04 eV, or 8% of a shift of 0.5 eV. In five defects' cells, a cutoff of 600 eV or four k-points moved r²SCAN's shifts by at most 0.01 eV, or 2% of their mean size. Between gases, such shifts were within about 5% of those of PySCF with all electrons, though each metal had only two or three gases. No larger cell was tried, and no second code has repeated a film.", "lab_check": "Against hydroxyls' measured O 1s shifts in eight crystalline hydroxides and oxyhydroxides, r²SCAN's were 14% (0.16 eV) off on average, mostly too small, which passes our bar of 25%. LAK's and HSE06's were 12% off. In amorphous InGaZnO₄, ZnGa₂O₄ and ZnAl₂O₄, seven separations of O 1s from a metal's line, less the same in that metal's own oxide, were 92% (0.23 eV) off in r²SCAN, which misses that bar, though the sources themselves scatter by 0.1 to 0.3 eV. The shifts of metal–metal bonds in GaSe and InSe had the right sign and were 33% too small, but are too few for a test. No shift at a vacancy or a hydride was checked.", "series": "XPS shifts: oxygen vacancies in amorphous In–Ga oxide (In:Ga = 2:1)", "cell": {"name": "cell 5, site 131", "atoms_with_no_defect": "In48 Ga24 O108", "side_Å": 13.2, "film's_density_g/cm³": 6.44}, "charge": "0", "metals_about_the_vacant_site_in_the_perfect_film": "In3Ga", "atoms_within_4_Å_of_the_defect_or_described_below,_by_their_numbers_in_this_cell,_xyz_in_Å": "the vacant site: 0.00 0.00 0.00; In 29: -1.12 -1.05 1.29; O 88: -0.06 0.26 -2.02; In 19: 1.38 0.64 1.43; In 43: 1.14 -1.21 -1.32; Ga 59: -0.25 1.88 -1.28; O 125: 0.71 2.44 0.20; O 161: 2.72 -0.07 -0.28; O 164: -2.71 0.32 0.83; O 139: 0.06 -0.29 3.00; O 89: 1.38 -2.79 -0.11; O 149: -1.50 -2.84 -0.08; O 144: -1.08 2.20 2.55; O 104: -1.93 2.56 -1.60; O 75: -0.24 -2.36 -2.77; O 87: 2.71 -0.91 2.45; O 160: -2.66 -0.93 -2.50; O 72: 0.04 -3.06 2.21; O 129: 0.66 2.91 -2.61; Ga 48: 0.00 -3.94 0.56; Ga 63: -2.85 1.81 2.12; In 42: -0.88 -0.60 -3.84", "about_this_form": ["In r²SCAN this form's highest filled level lies over the conduction edge or within 0.3 eV of it, so in a larger cell the band may take its electrons."], "atoms": [{"line": "O 1s of atom 129", "is": "the most changed O within 4 Å", "neighbours_(and_how_many_O_each_metal_has)": "Ga at 1.87 Å (4 O), Ga at 1.91 Å (4 O), In at 2.33 Å (6 O), In at 2.37 Å (7 O)", "from_the_defect_Å": 3.96, "in_the_perfect_film": "Ga at 1.97 Å (5 O), In at 2.17 Å (6 O), Ga at 2.18 Å (5 O), In at 2.19 Å (7 O)", "moved_from_there_Å": 0.29, "initial-state_shift_in_r²SCAN_eV": 0.3, "of_which_the_change_from_the_perfect_film_eV": 0.42, "shift_with_the_hole_eV": {"r²SCAN": 0.37, "LAK": 0.36, "HSE06": 0.38}}, {"line": "In 3d of atom 29", "is": "a metal with a share of the trapped electrons", "neighbours": "O at 2.15, 2.16, 2.21, 2.29 and 2.50 Å; nearest metal In at 3.01 Å", "from_the_defect_Å": 2.0, "in_the_perfect_film": "O at 2.11, 2.11, 2.12, 2.17, 2.25 and 2.39 Å; nearest metal Ga at 3.15 Å", "moved_from_there_Å": 0.13, "s_electrons_gained_in_r²SCAN": 0.1, "initial-state_shift_in_r²SCAN_eV": 0.2, "of_which_the_change_from_the_perfect_film_eV": 0.4, "shift_with_the_hole_eV": {"r²SCAN": -0.72, "LAK": -0.76, "HSE06": -0.87}}, {"line": "In 3d of atom 19", "is": "a metal with a share of the trapped electrons", "neighbours": "O at 2.08, 2.25, 2.28, 2.28 and 2.29 Å; nearest metal In at 3.01 Å", "from_the_defect_Å": 2.08, "in_the_perfect_film": "O at 2.11, 2.19, 2.21, 2.22, 2.22 and 2.28 Å; nearest metal Ga at 3.17 Å", "moved_from_there_Å": 0.12, "s_electrons_gained_in_r²SCAN": 0.08, "initial-state_shift_in_r²SCAN_eV": 0.3, "of_which_the_change_from_the_perfect_film_eV": 0.25, "shift_with_the_hole_eV": {"r²SCAN": -0.49, "LAK": -0.53, "HSE06": -0.64}}], "other_atoms_within_4_Å": {"columns": "the atom (and its neighbours), its distance from the defect in Å, its initial-state shift in r²SCAN, and the change in that from the perfect film, in eV", "rows": ["O 88 (In2Ga, was In2Ga2) 2.03 0.06 -0.03", "In 43 (5 O, was 6 O) 2.13 0.09 0.39", "Ga 59 (4 O, was 5 O) 2.29 0.07 -0.01", "O 125 (In3Ga) 2.55 0.58 0.27", "O 161 (In3Ga) 2.74 0.43 0.16", "O 164 (InGa2) 2.85 -0.06 0.27", "O 139 (In4) 3.02 -0.20 0.00", "O 89 (In2Ga) 3.12 -0.19 0.26", "O 149 (In3Ga) 3.22 0.24 0.13", "O 144 (In2Ga) 3.54 -0.39 -0.01", "O 104 (In2Ga) 3.58 0.40 0.18", "O 75 (In4) 3.65 -0.14 -0.04", "O 87 (In4) 3.77 -0.16 -0.05", "O 160 (In3) 3.77 -0.72 0.02", "O 72 (In3Ga) 3.77 -0.12 -0.11", "Ga 48 (5 O) 3.98 -0.13 0.05", "Ga 63 (5 O) 3.99 -0.16 0.06", "In 42 (6 O) 3.99 -0.18 0.04"]}, "initial-state_shifts_in_r²SCAN_of_the_cell's_107_O": {"mean_change_from_the_perfect_film_of_the_14_within_4_Å_eV": 0.11, "greatest_eV": {"here": 0.99, "at_the_same_sites_in_the_perfect_film": 0.93}, "number_over_+0.8_eV": {"here": 5, "at_the_same_sites_in_the_perfect_film": 5}}, "mean_seconds_for_one_hole_on_16_vCPUs,_with_the_last_two_starting_from_r²SCAN's_orbitals": {"the start in PBEsol": 237, "r²SCAN": 364, "LAK": 535, "HSE06": 2243}, "run_times": ["r²SCAN ground state, with core levels and field gradients, in VASP, 2 runs (179 to 180 atoms): 672 to 866 s each on 16 vCPUs (AMD EPYC).", "single points with a core hole in r²SCAN, then LAK, then HSE06, in VASP, 3 runs (179 atoms): 2,483 to 4,202 s each on 16 vCPUs (AMD EPYC, Intel Xeon).", "LAK ground state, with core levels and field gradients, in VASP (179 atoms): 691 s on 16 vCPUs (AMD EPYC).", "HSE06 ground state, with core levels and field gradients, in VASP (179 atoms): 3,612 s on 16 vCPUs (AMD EPYC)."]}